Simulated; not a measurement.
{"formula": "P3N5", "space_group": "C2/c", "property": "point defect", "of": {"defect": "N vacancy", "site": ["N", "8f", 0.1315, 0.3612, 0.1914]}, "method": {"name": "r²SCAN supercell at one k-point, searched from several starting structures in PBEsol, corrected for its size, and set against HSE06's band edges", "program": "VASP 6.6.1, with our DFT code for the band edges and the permittivity, and pydefect 0.10.1 for the correction", "known_error": "Seven anion vacancies' levels were 0.6 eV from measured ones on average; formation energies were 0.5 eV off for Schottky and Frenkel pairs, nearly all in halides, and a like calculation of neutral oxygen vacancies was 0.8 eV off."}, "notes": ["The remaining notes are on the crystal's structure and ground state.", "A measured crystal that otherwise matches it is reported with a distortion to a lower symmetry, which the calculated one lacks.", "The gap in r²SCAN is typically 20 to 30% too narrow, by our tests."], "caution": "Some of these results are doubtful; see the notes after them.", "values": {"host_band_gap_eV": 5.06, "stable_charges": [1, 0, -1, -2], "further_charges_may_be_stable": true, "transition_levels": [{"charges": "+1/0", "above_valence_band_eV": 1.83, "below_conduction_band_eV": 3.23}, {"charges": "0/-1", "above_valence_band_eV": 2.54, "below_conduction_band_eV": 2.51}, {"charges": "-1/-2", "above_valence_band_eV": 4.16, "below_conduction_band_eV": 0.9}], "formation_energy_with_fermi_level_at_valence_band_top_eV": {"+1": 0.41, "0": 2.24, "-1": 4.78, "-2": 8.94, "-3": 14.05}, "formation_energy_with_fermi_level_in_mid_gap_eV": 2.24, "growth_for_these_energies": {"chemical_potentials_from_elements_at_0_K_eV": {"N": -0.68}, "in_equilibrium_with": ["elemental P"]}, "unpaired_electrons": {"+1": 0, "0": 1, "-1": 0, "-2": 1}, "capture_of_a_carrier": {"charge_before": -1, "captures": "hole", "zero_phonon_line_eV": 2.54, "relaxation_energy_eV": 0.95, "mean_phonon_energy_meV": 80, "huang_rhys_factor": 11.9, "classical_barrier_to_nonradiative_capture_eV": 0.66, "emission_peak_if_radiative_eV": 1.59, "emission_width_at_300_K_eV": 0.68}}, "structure": {"cell": {"a": 8.132, "b": 5.862, "c": 9.183, "beta": 115.73}, "sites": [["P", "4e", 0, 0.4825, 0.25], ["P", "8f", 0.134, 0.2041, 0.0551], ["N", "4a", 0, 0, 0], ["N", "8f", 0.1315, 0.3612, 0.1914], ["N", "8f", 0.1448, 0.3554, 0.9001]], "relaxed_in": "r²SCAN", "starting_structure": "a measured one from the Crystallography Open Database"}, "ground_state": {"method": "r²SCAN", "program": "our DFT code", "energy_above_hull_meV_per_atom": 0, "magnetic_order": "none"}, "notes_on_the_results": {"notes": ["Charges from +3 to −3 were calculated, in a supercell of 80 atoms whose images lie 9.7 Å apart. There, at one mean-value k-point, away from Γ, VASP relaxed 20 defect structures with PBEsol, and then, with r²SCAN, the best at each charge that the defect held. A relaxation stops, often at its first step in the second functional, once it is predicted to gain under 4 meV more in the first or 8 meV in the second, and that gain is counted. One that runs out of steps may have up to 50 meV left. The size correction (after Kumagai and Oba) uses a static permittivity of 7.7 to 8.7 by axis. Of three sites it is on the one that is lowest at a charge of +3, by 0.14 and 0.29 eV in PBEsol. Its other charges were started only there, and on another site its levels may differ. Of the five sites that N has, only three were calculated.", "Aligned by the mean electrostatic potential, HSE06's valence-band top lies 0.64 eV below r²SCAN's, and its conduction-band bottom 0.27 eV above r²SCAN's, whose gap is 4.14 eV with the supercell's settings. Unless it is said below, a deep level stays put while those edges move, so its depth changes by that edge's shift.", "At a charge of +1, its 2 nearest P (at first 1.56 Å away) move about 0.1 Å inwards. At a charge of 0, with one unpaired electron and 58% of the atoms' spin on two P, its 2 nearest P (at first 1.56 Å away) move by under 0.05 Å on average. At a charge of −1, its 2 nearest P (at first 1.56 Å away) move by up to 0.2 Å outwards and 0.1 Å inwards. At a charge of −2, with one unpaired electron and 60% of the atoms' spin on one P, one P atom nearby moves 1.0 Å, and then has 2 N at 1.63 to 1.79 Å.", "At a charge of −3 it or the atoms near it can rearrange, but the best such structure that was found misses being stable by 0.06 eV where it comes nearest: its 2 nearest P (at first 1.56 Å away) move by up to 0.1 Å outwards and 0.3 Å inwards.", "By these energies the crystal can't form from N₂ at 1000 K and 1 bar (−1.03 eV for N), so the growth that needs the least of that gas is taken, whether or not it is the best.", "At a charge of −1 the defect can capture a hole from the valence-band top, which frees 2.54 eV. The atoms then move, by 3.0 amu^½ Å in mass-weighted distance, and give 0.95 eV to phonons, so the emission peaks at 1.59 eV. Of that relaxation, 0.25 eV is the correction for the cell's size, mostly for the ions' polarisation beyond it. The motion and its forces are only those within the cell. By the forces that set off that motion, the phonons' mean energy is 80 meV, and so the Huang–Rhys factor is 12. That makes the band 0.65 eV wide at half its height in the cold, and 0.68 eV at 300 K. The two states' parabolas cross 0.66 eV up, which is the classical barrier to capture without light. Any error in HSE06's gap passes into these energies. Stiff modes rule the phonons' mean energy, so the Huang–Rhys factor is a lower bound. In our tests in GaN, this method's emission peaks were 0.15 to 0.9 eV too low.", "A separate search, for the crystal's doping limits, found this defect lower, with a formation energy at the valence-band top of 4.10 eV at a charge of −1, 8.64 eV at −2, 13.10 eV at −3 and 16.87 eV at −4, though perhaps on another site. So a stable charge or a level may be missing or wrong here.", "With the Fermi level less than 0.59 eV below the conduction-band bottom its energy is below zero, so it would form until it had pushed the Fermi level back.", "The size correction reaches 2.1 eV, so the energy at a charge of −3 is less sure. By this method, the last electron at a charge of −2 is bound hardly more deeply, if at all, than one that traps itself in the perfect crystal, which gains 0.84 eV with its self-interaction avoided. So it may belong or pass to the host, and that charge may not be stable. Only the nearest neighbours are listed, so longer bonds may be left out. HSE06 often makes so wide a gap too narrow, by a few tenths of an eV or, in the widest, by over 2 eV, so levels may lie further from one edge or both than is given, and one just inside the true gap may be missed. The edges' error also passes into the formation energies of charged states, and of those with a shallow or localised carrier.", "The remaining notes are on the crystal's structure and ground state.", "The crystal's relaxation began in space group Cc with 16 atoms in the primitive cell, and ended within 0.03 Å of the higher symmetry of space group C2/c."]}, "run_times": {"this_property": ["Our DFT code, r²SCAN single point (16 atoms, 50 k-points): 17 s on 4 vCPUs (Intel Xeon).", "Our DFT code, r²SCAN single point (16 atoms, 192 k-points): 9 s on 16 vCPUs (AMD EPYC).", "Our DFT code, HSE06 single point with band energies (16 atoms, 30 k-points, bands at 2 k-points): 54 s on 16 vCPUs (AMD EPYC).", "Our DFT code, r²SCAN single point with band energies (16 atoms, 120 k-points, bands at 4 k-points): 15 s on 4 vCPUs (AMD EPYC).", "Our DFT code, r²SCAN DFPT Γ-point phonons, permittivity and Born charges with their ground state (16 atoms, 50 k-points, further k-points of its own for the field's response): 37 s on 16 vCPUs (AMD EPYC).", "pydefect, finite-size charge corrections, 22 runs: 2 to 3 s each on 4 vCPUs, summing to 57 s.", "Its runs, timed or not, include those on the perfect crystal, and any on an element, but not those behind its hull of competing phases."]}}